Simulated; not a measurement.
{"formula": "Ni5Ga3", "space_group": "Pbam", "property": "optical response and colour of a metal", "method": {"name": "r²SCAN", "program": "dft", "known_error": "In our tests on 21 metals, its reflectance near 633 nm missed the measured one by 4 percentage points in the median, but by 19 to 28 in copper, TiN and AuAl₂, and in an earlier test by 38 in VN."}, "notes": ["The spectrum is that of independent particles, without local fields or spin–orbit coupling. The free electrons' damping isn't calculated, but taken as 0.1 eV. The transitions between bands are smeared by 0.1 eV, and their lifetimes, which would smooth peaks and dips, are left out.", "A reflectance is a flat surface's at normal incidence, and the colour is that of its mirror reflection in daylight. They and ε are means over polarisations. The film is free-standing and has that mean ε, and the sunlight is AM1.5G. The sphere is far smaller than the wavelength, and a value for a range is a mean over photon energy.", "The lowest plasmon is taken as the first energy at which ε₁ rises through zero with an ε₂ under 2, or under 5 if that zero is sharp. The strongest peak of energy loss can lie far higher. Over 8 eV ε₁ often grazes zero, so the plasmon can be many eV wide, and another zero could have counted. Its energy hasn't been tested against measurement."], "structure": {"cell": {"a": 4.998, "b": 9.887, "c": 3.722}, "sites": [["Ni", "2a", 0, 0, 0], ["Ni", "4g", 0.0631, 0.2546, 0], ["Ni", "4h", 0.2022, 0.6122, 0.5], ["Ga", "2c", 0, 0.5, 0], ["Ga", "4h", 0.1838, 0.8593, 0.5]], "relaxed_in": "r²SCAN", "starting_structure": "a guess, made by putting other elements into another crystal's structure, and relaxing or resizing it with learned potentials"}, "values": {"unscreened_plasma_energy_of_free_electrons_eV": 3.35, "least_unscreened_plasma_energy_over_polarisations_eV": 3.19, "polarisation_of_plasmon_and_onset": "none, as they are those of the mean ε", "lowest_plasmon_eV": 17.31, "interband_onset_eV": null, "reflectance_percent": {"450 nm": 48, "550 nm": 58, "633 nm": 64, "650 nm": 65}, "permittivity_at_633_nm": {"ε1": -9.1, "ε2": 18}, "interband_ε2": {"0.5 eV": 56, "0.75 eV": 82, "1 eV": 64, "1.25 eV": 40, "1.5 eV": 27, "2 eV": 17, "3 eV": 7.8, "5 eV": 11}, "plasmonic_quality_−ε1/ε2_at_633_nm": 0.52, "colour_CIELAB": {"L*": 81, "a*": 1, "b*": 11, "C*": 11}, "sunlight_absorbed_by_an_opaque_piece_percent": 37, "daylight_through_a_10_nm_film_percent": 30, "width_of_hyperbolic_range_eV": 0.0, "absorption_of_a_small_sphere_in_water_um2_per_um3": {"400 to 700 nm": 23, "700 to 1350 nm": 4.0}, "mean_interband_ε2_from_800_to_2500_nm": 56}, "ground_state": {"method": "r²SCAN", "program": "dft", "energy_above_hull_meV_per_atom": 0, "magnetic_order": "none"}, "notes_on_the_results": {"notes": ["The free electrons' plasma energy is 3.35 eV (3.2 along a, 3.4 along b and 3.4 along c). The mean ε₁ first rises through zero at 0.42 eV, but with an ε₂ of 61 that is too damped to count as a plasmon. The lowest zero that is sharp, or has little loss, is the plasmon at 17.31 eV.", "Up to 8 eV, the mean ε₂ of the transitions between bands has local peaks of 83 at 0.7 eV and 11 at 5.0 eV. It is already over 1 at 0.3 eV, the lowest energy that is looked at, so no onset is given. A clear window, in which it stays under 1 just above the plasmon, is looked for only where the plasmon lies under 5 eV.", "At 633 nm, depending on the polarisation, it reflects 63% along a, 65% along b and 63% along c, a contrast of 3 points by the unrounded values.", "Between 0.5 and 5 eV, a small sphere of it in water absorbs with its most prominent peak at 3.04 eV, where its cross-section for each volume is 37 μm² per μm³ and ε is −0.56 + 7.1i for the polarisation that absorbs most. The sphere's plasmon needs ε₁ near −3.5 and a small ε₂.", "From 5.14 eV to 5.49 eV, ε₁ is negative for one polarisation and positive for another, and that is the widest of several such stretches. But to count as hyperbolic it has to be larger in size than ε₂ in both, and no such range is 0.05 eV wide. Within that stretch it comes nearest at 5.32 eV, where ε is 0.57 + 11i along a, −0.51 + 10i along b and 2.4 + 12i along c."]}, "run_times": {"this_property": ["r²SCAN single point with independent-particle optics (16 atoms, 288 k-points, 144-point k-mesh for the optics, 242 bands, k·p interpolation between the k-points): 3.8 min on 4 vCPUs (Intel Xeon)."]}}